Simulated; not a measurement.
{"formula": "Y3Ni7B2", "space_group": "P6_3/mmc", "property": "Bader charges", "method": {"name": "r²SCAN, with Bader's analysis of the density", "program": "our DFT code", "known_error": "In our tests on over 100 crystals, our DFT code's and VASP's mean charges of an element differed by 0.01 e in the median, and by about 0.3 e at most, in perchlorates, where our DFT code's match a calculation with all the electrons."}, "notes": ["Sites are numbered by element in the order of the structure's list, and are given only where an element's atoms differ by 0.05 e or more.", "A Bader charge is not an oxidation state: in a salt it's usually smaller, and in an alloy it also counts how the atoms share the space.", "Our own script averages the atoms' charges, and gives any maximum of the density on a bond between two like atoms of a non-metal or metalloid to those atoms.", "Electrons between the atoms, as in an electride, count as an atom's unless the density has a maximum there."], "values": {"mean_charges_e": {"Y": 1.54, "Ni": -0.56, "B": -0.36}, "charges_of_unlike_sites_e": {"Y1": 1.65, "Y2": 1.48, "Ni1": -0.77, "Ni2": -0.52}, "mean_basin_volumes_Å3": {"Y": 14.3, "Ni": 14.0, "B": 8.2}}, "structure": {"cell": {"a": 5.06, "c": 14.189}, "sites": [["Y", "2c", "1/3", "2/3", 0.25], ["Y", "4f", "1/3", "2/3", 0.0318], ["Ni", "2a", 0, 0, 0], ["Ni", "12k", 0.1652, 0.3304, 0.6498], ["B", "2b", 0, 0, 0.25], ["B", "2d", "1/3", "2/3", 0.75]], "relaxed_in": "r²SCAN", "starting_structure": "a calculated one from the Materials Project"}, "ground_state": {"method": "r²SCAN", "program": "our DFT code", "energy_above_hull_meV_per_atom": 0, "magnetic_order": "none"}, "run_times": {"this_property": ["Our DFT code, r²SCAN single point with Bader charges (24 atoms, 400 k-points): 31 s on 16 vCPUs (AMD EPYC)."]}}